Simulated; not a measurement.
{"formula": "Tl2PaBr6", "space_group": "P2_1/c", "property": "relaxed structure and formation energy", "method": {"name": "r²SCAN+rVV10", "program": "dft", "known_error": "On compounds of Pa to Cm in our tests, with or without rVV10, it missed over 50 measured formation enthalpies by 0.07 to 0.08 eV per atom and 147 volumes by 2.2% on average. Its competing phases and elements may have used any of our builds. Put on one zero, their energies agreed within 0.13 meV per atom in nine of ten, but about one magnetic run in fifty ended in another state."}, "notes": ["The values with spin–orbit coupling rest on a further run, with no atom moved and the spins started along c. All the others leave it out. With Pa to Cm we haven't tested the coupling's effect on the formation energy against measurement, and it can differ much between functionals and between programs.", "The hull is built from a list of measured and predicted phases of these elements, in the same method. Most of those were relaxed by a learned potential and then loosely by DFT, which in a few left the potential's cell as it was.", "In our tests the cohesive energies of Th to Cm missed by up to 1 eV per atom.", "Without spin–orbit coupling, which lowers free atoms of Tl, Pb, Bi and Po, the cohesive energy is too high.", "A label such as Br1 counts that element's sites, in the structure's order.", "Our list of phases has no other structure of this formula, so none was compared.", "Few compounds of Pa have been made, so a missing competing phase is likelier than usual.", "A partly filled 5f shell has several states in r²SCAN, and a calculation can end in one that is up to 0.1 eV per atom above the lowest, with another gap and another ranking of the magnetic orders.", "The moments on protactinium are the spins alone, without the orbital moment, which opposes the spin and is usually as large or larger. The real moments on protactinium, and their order, may be quite different, or they may vanish.", "Protactinium has no stable isotope, so this crystal is radioactive.", "With spin–orbit coupling a gap in r²SCAN+rVV10 is usually too narrow, so it needn't be nearer the real one than the gap without.", "r²SCAN+rVV10 can choose the wrong magnetic order, or give one to a crystal that really has none."], "caution": "Some of these results are doubtful; see the notes after them.", "values": {"formation_energy_eV_per_atom": -1.403, "energy_above_hull_meV_per_atom": 0, "cohesive_energy_eV_per_atom": 3.68, "band_gap_eV": 1.21, "gap_is_direct": false, "least_direct_gap_eV": 1.24, "density_g_per_cm3": 5.94, "volume_Å3_per_atom": 34.74, "magnetic_order": "ferromagnetic", "kind_of_order_is_decided_in_this_method": false, "net_moment_μB_per_formula_unit": 1.0, "formation_energy_with_spin_orbit_eV_per_atom": -1.361, "band_gap_with_spin_orbit_eV": 1.0, "dimensions_of_bonding": 3, "is_polar": false, "nearest_neighbours_Å": {"Pa–Br": 2.79, "Tl–Br": 3.32}, "neighbours": {"Tl": "8 Br at 3.32 to 3.66 Å [1 more Br at 4.26 Å]", "Pa": "6 Br (2 at 2.79, 2 at 2.80 and 2 at 2.81 Å) [PaBr₆ octahedron]", "Br1": "1 Pa at 2.79 Å and 2 Tl at 3.32 and 3.33 Å", "Br2": "1 Pa at 2.80 Å and 3 Tl (1 at 3.38, 1 at 3.51 and 1 at 3.66 Å)", "Br3": "1 Pa at 2.81 Å and 3 Tl (1 at 3.32, 1 at 3.52 and 1 at 3.55 Å)"}, "lowest_mixture_of_other_formulas": [{"formula": "PaBr4", "space_group": "I4_1/a", "share_of_atoms": 0.556, "formation_energy_eV_per_atom": -1.688, "structure_is_by_analogy": true}, {"formula": "TlBr", "space_group": "Pm-3m", "share_of_atoms": 0.444, "formation_energy_eV_per_atom": -0.954, "structure_is_from": "the Materials Project"}], "energy_above_that_mixture_meV_per_atom": -42}, "structure": {"cell": {"a": 7.413, "b": 7.971, "c": 12.792, "beta": 124.17}, "sites": [["Tl", "4e", 0.278, 0.0826, 0.7524], ["Pa", "2a", 0, 0, 0], ["Br", "4e", 0.167, 0.0132, 0.2575], ["Br", "4e", 0.2313, 0.7018, 0.0424], ["Br", "4e", 0.3545, 0.1909, 0.0436]], "relaxed_in": "r²SCAN+rVV10", "before_relaxation": {"source": "a calculated one from the Alexandria database", "space_group": "P2_1/c", "cell": {"a": 7.715, "b": 8.534, "c": 12.896, "beta": 123.13}, "sites": [["Tl", "4e", 0.2911, 0.0949, 0.761], ["Pa", "2a", 0, 0, 0], ["Br", "4e", 0.1314, 0.033, 0.2495], ["Br", "4e", 0.2267, 0.7204, 0.0576], ["Br", "4e", 0.3488, 0.1728, 0.0475]]}}, "notes_on_the_results": {"notes": ["DFT reaches this structure both by itself and after a learned potential has taken the relaxation's first steps. No distortion of lower symmetry was looked for, except any that an order of spins or orbitals brings, so the crystal may be unstable against one.", "Another state ties with parallel spins, which are shown by convention.", "Through its 8 Br, Tl shares a face with 1 Pa, edges with 4 Tl and 2 Pa, and corners with 6 Tl and 1 Pa. Through its 6 Br, Pa shares faces with 2 Tl, edges with 4 Tl, and corners with 2 Tl.", "The formation energy is relative to hcp Tl, tetragonal Pa and solid Br₂.", "The PaBr₄ in the mixture lies 4 meV per atom below a measured form, which is in space group I4_1/amd (COD 1527192).", "The magnetic order is undecided, since the lowest states are too close to rank with confidence. The spins lie 7.4 Å or more apart and hardly couple, so they would be paramagnetic at all but the lowest temperatures.", "The gap depends on the order: in r²SCAN+rVV10 and on the same k-points, another state, with opposed spins and no net moment, has a gap that is 0.06 eV wider.", "The band gap is indirect, from Γ to the zone-boundary point k = (0.5, 0, 0). Both edges of the gap belong to the majority spin. The least direct gap within one spin lies at the zone-boundary point k = (0.5, 0, 0). r²SCAN puts the filled 5f levels of protactinium too high and the empty ones too low, so the real gap may be much wider than r²SCAN's, as it was by 1.5 to 2 eV in our tests of three dioxides. Here k is in the reciprocal axes of the conventional cell."]}, "run_times": {"relaxation_and_ground_state": ["The learned potential PET-MAD, first guess at the structure, which DFT may not use (18 atoms): 14 s on 4 vCPUs (Intel Xeon).", "r²SCAN+rVV10 single point, 11 runs (spin-polarised): from 7 s (18 atoms, 18 k-points, light settings) to 14 s (36 atoms, 12 k-points, light settings) on 16 vCPUs, summing to 1.9 min.", "r²SCAN+rVV10 single point (18 atoms, 18 k-points, light settings): 8 s on 4 vCPUs (AMD EPYC).", "r²SCAN+rVV10 relaxation, 5 runs (18 atoms, spin-polarised): from 6 s (12 k-points, 2 steps) to 46 s (18 k-points, 7 steps) on 16 vCPUs, summing to 2.0 min.", "r²SCAN+rVV10 single point with band energies, 3 runs (18 atoms, spin-polarised): from 21 s (12 k-points, bands at 20 k-points) to 49 s (72 k-points, bands at 54 k-points) on 16 vCPUs, summing to 2.0 min.", "r²SCAN+rVV10+SOC single point with band energies, 2 runs (18 atoms, 12 k-points): 42 s (with a search for the band edges over many further k-points) and 52 s (bands at 20 k-points) on 16 vCPUs (Intel Xeon).", "Together these used 2.0 vCPU-hours."]}}